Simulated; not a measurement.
{"formula": "K2HF", "space_group": "R-3m", "property": "band gap", "method": {"name": "HSE06, without phonons or spin–orbit coupling, but for the values that name the coupling", "program": "dft"}, "notes": ["HSE06's band edges were sought on its k-mesh, at points where the ground state's bands lie at or near their edges, and where its own levels pointed to a narrower gap. So a place that symmetry doesn't fix is usually taken from those bands, and is only rough.", "Coordinates of k are in the reciprocal axes of the conventional cell."], "values": {"band_gap_eV": 4.73, "gap_type": "indirect", "valence_top_at": "near k = (0.33, 0.33, 0)", "conduction_bottom_at": "zone-boundary point k = (0, 0, 1.5)", "least_direct_gap_eV": 5.66, "least_direct_gap_at": "zone-boundary point k = (0, 0, 1.5)", "band_gap_with_spin_orbit_eV": 4.73}, "structure": {"cell": {"a": 3.861, "c": 18.922}, "sites": [["K", "6c", 0, 0, 0.2459], ["H", "3a", 0, 0, 0], ["F", "3b", 0, 0, 0.5]], "relaxed_in": "r²SCAN", "starting_structure": "a calculated one from the Alexandria database"}, "ground_state": {"method": "r²SCAN", "program": "dft", "energy_above_hull_meV_per_atom": 5, "band_gap_eV": 4.04, "magnetic_order": "none"}, "notes_on_the_results": {"notes": ["Spin–orbit coupling doesn't change the gap in r²SCAN on this structure, and so is taken not to change HSE06's."], "on_the_method": {"known_error": "In our tests on ten ionic halides to which it gave 4 to 6 eV, HSE06 was 1.1 to 2.6 eV narrower than the measured band gap."}}, "run_times": {"this_property": ["HSE06 single point with band energies (4 atoms, 64 k-points, bands at 3 k-points): 4 s on 16 vCPUs (Intel Xeon).", "r²SCAN+SOC single point with band energies (4 atoms, 108 k-points, with a search for the band edges over many further k-points): 4 s on 4 vCPUs (AMD EPYC).", "Together these used 80 vCPU-seconds.", "Of these, the runs added for a study of the band edges with spin–orbit coupling (methods run: r²SCAN+SOC) used 16 vCPU-seconds.", "A calculation may also rest on runs that weren't added for it."]}}